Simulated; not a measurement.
{"formula": "Na6CuCl8", "space_group": "I4/mmm", "property": "band gap", "method": {"name": "HSE06, without phonons or spin–orbit coupling", "program": "dft", "known_error": "In our tests on 44 magnetic insulators of 3d metals, HSE06 missed the measured gap, mostly an edge of absorption, by 0.7 eV on average, and was usually too wide."}, "notes": ["Whether the gap is direct is judged in the zone of the magnetic cell, which is twice as large as the crystal's primitive cell and folds its bands.", "The remaining notes are on the crystal's structure and ground state.", "r²SCAN can choose the wrong magnetic order, or give one to a crystal that really has none."], "structure": {"cell": {"a": 7.888, "c": 11.02}, "sites": [["Na", "4c", 0, 0.5, 0], ["Na", "8f", 0.25, 0.25, 0.25], ["Cu", "2a", 0, 0, 0], ["Cl", "4d", 0, 0.5, 0.25], ["Cl", "4e", 0, 0, 0.2087], ["Cl", "8h", 0.231, 0.231, 0]], "relaxed_in": "r²SCAN", "starting_structure": "a calculated one from the Alexandria database"}, "values": {"band_gap_eV": 2.48, "gap_type": "direct", "least_direct_gap_eV": 2.48, "sizes_of_the_largest_moments_within_atomic_spheres_μB": {"Cu": 0.71}}, "ground_state": {"method": "r²SCAN", "program": "dft", "energy_above_hull_meV_per_atom": 21, "band_gap_eV": 0.56, "magnetic_order": "antiferromagnetic"}, "notes_on_the_results": {"notes": ["The remaining notes are on the crystal's structure and ground state.", "The crystal's relaxation began in space group Fm-3m with 15 atoms in the primitive cell, and didn't keep that symmetry."]}, "run_times": {"this_property": ["HSE06 single point with band energies (30 atoms, 18 k-points, bands at 4 k-points, spin-polarised): 80 s on 32 vCPUs (Intel Xeon)."]}}